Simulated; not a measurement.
{"formula": "C30H30N8O6", "space_group": "P-1", "property": "effective masses", "method": {"name": "r²SCAN+rVV10 without spin–orbit coupling or phonons, as the bare bands' conductivity masses, averaged over each edge's carriers at 300 K", "program": "The DFT code and BoltzTraP2 26.3.1"}, "notes": ["A carrier's mass is the harmonic mean over directions.", "The distance to the next band is the least at one k-point, among the states within 0.1 eV of the edge.", "A density-of-states mass gives the effective density of states at 300 K, and can lie under the conductivity mass where a band isn't parabolic.", "Values are capped at 50 mₑ. A heavier mass is only rough, and the interpolation's noise can make it far too light.", "Coordinates of k are in the reciprocal axes of the conventional cell.", "The remaining notes are on the crystal's structure and ground state.", "In a crystal of molecules, the gap in r²SCAN+rVV10 was typically 35 to 45% narrower than by G₀W₀ in our tests."], "values": {"electron_mass_mₑ": 9.8, "electron_masses_by_direction_mₑ": {"at 9° from a": 5.0, "along b": 9.4, "normal to the ab plane": "over 50"}, "electron_density_of_states_mass_mₑ": 6.6, "effective_density_of_conduction_states_at_300_K_per_cm3": 4.2e+20, "conduction_bottom_at": "zone-boundary point k = (0.5, 0.5, 0.5)", "distance_to_the_next_conduction_band_eV": 0.14, "hole_mass_mₑ": 37, "hole_masses_by_direction_mₑ": {"at 21° from a": 23, "at 14° from [1−10]": 28, "at 3° from the normal to the ab plane": "over 50"}, "hole_density_of_states_mass_mₑ": 12, "effective_density_of_valence_states_at_300_K_per_cm3": 1.1e+21, "valence_top_at": "zone-boundary point k = (0, 0.5, −0.5)", "distance_to_the_next_valence_band_eV": 0.0}, "structure": {"cell": {"a": 5.892, "b": 7.071, "c": 16.706, "alpha": 91.16, "beta": 80.55, "gamma": 81.46}, "sites": [["C", "2i", -0.0154, 0.0292, 0.2518], ["C", "2i", 0.0098, 0.5751, 0.2621], ["C", "2i", 0.1001, 0.9645, 0.4656], ["C", "2i", 0.1039, 0.1468, 0.0992], ["C", "2i", 0.1783, 0.9102, 0.7973], ["C", "2i", 0.1644, 0.2221, 0.0165], ["C", "2i", 0.2022, 0.6142, 0.12], ["C", "2i", 0.2089, 0.555, 0.2022], ["C", "2i", 0.2189, 0.0223, 0.2207], ["C", "2i", 0.2223, 0.4577, 0.3595], ["C", "2i", 0.281, 0.0813, 0.1423], ["C", "2i", 0.2957, 0.8325, 0.4943], ["C", "2i", 0.4225, 0.4858, 0.225], ["C", "2i", 0.4286, 0.4351, 0.3044], ["C", "2i", 0.492, 0.2223, 0.5702], ["H", "2i", 0.0746, 0.0158, 0.6879], ["H", "2i", 0.0355, 0.8871, 0.4188], ["H", "2i", 0.1586, 0.3624, 0.7513], ["H", "2i", 0.1847, 0.742, 0.9869], ["H", "2i", 0.1693, 0.0859, 0.4362], ["H", "2i", 0.1997, 0.3996, 0.5951], ["H", "2i", 0.2206, 0.4225, 0.4225], ["H", "2i", 0.2387, 0.7001, 0.5169], ["H", "2i", 0.3617, 0.9081, 0.7748], ["H", "2i", 0.3692, 0.6209, 0.0813], ["H", "2i", 0.3533, 0.8983, 0.546], ["H", "2i", 0.3482, 0.9691, 0.2574], ["H", "2i", 0.4089, 0.6189, 0.6757], ["H", "2i", 0.4194, 0.5276, 0.8198], ["H", "2i", 0.4605, 0.0788, 0.1138], ["O", "2i", 0.3383, 0.3579, 0.5476], ["O", "2i", 0.364, 0.2373, 0.986], ["O", "2i", 0.4622, 0.149, 0.6359], ["N", "2i", 0.0068, 0.6627, 0.0953], ["N", "2i", 0.0172, 0.5284, 0.3385], ["N", "2i", 0.0262, 0.7267, 0.0193], ["N", "2i", 0.1224, 0.8505, 0.8719]], "relaxed_in": "r²SCAN+rVV10", "starting_structure": "a measured one from the Crystallography Open Database"}, "ground_state": {"method": "r²SCAN+rVV10", "program": "dft", "energy_above_hull_meV_per_atom": 223, "magnetic_order": "none"}, "notes_on_the_results": {"notes": ["Electrons, whose edge lies at the zone-boundary point k = (0.5, 0.5, 0.5): 5.05 mₑ at 9° from a, 9.44 along b and 620 normal to the ab plane, with a harmonic mean of 9.81. Their density-of-states mass, with all bands and valleys, is 6.59 mₑ. At the edge's own wavevector, the next band lies 0.19 eV higher. Among the states within 0.1 eV of the edge, that vertical distance falls to about 0.14 eV.", "Holes, whose edge lies at the zone-boundary point k = (0, 0.5, −0.5): 23.1 mₑ at 21° from a, 27.7 at 14° from [1−10] and 350 at 3° from the normal to the ab plane, with a harmonic mean of 36.5. Their density-of-states mass, with all bands and valleys, is 12.2 mₑ. At the edge's own wavevector, the next band lies 0.19 eV lower. Among the states within 0.1 eV of the edge, that vertical distance falls to zero."], "on_the_method": {"known_error": "We have no test on crystals of molecules or on bands as narrow as its electrons' and holes', whose masses depend strongly on the functional, and whose real carriers often hop as small polarons."}}, "run_times": {"this_property": ["r²SCAN+rVV10 single point with band energies, 5 runs (74 atoms, 16 k-points): from 14 s (bands at 43 k-points) to 1.9 min (bands at 283 k-points) on 16 vCPUs, summing to 4.5 min.", "BoltzTraP2, band interpolation and Boltzmann transport (74 atoms, 5 bands, 286 irreducible k-points): 3 s on 4 vCPUs (AMD EPYC).", "Together these used 72 vCPU-minutes."]}}